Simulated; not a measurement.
{"formula": "BaCrF5", "space_group": "C2/c", "property": "electric field gradients and quadrupole couplings", "method": {"name": "r²SCAN+U (U = 1 eV on Cr)", "program": "dft", "known_error": "In our tests on 74 crystals, none a known magnet or with a U, 83 quadrupole couplings lay typically 10% from the measured ones, but small ones can be far off, and in four salts with nearly degenerate d orbitals Fe's Mössbauer splittings were mostly 1.6 to 3 times too large."}, "notes": ["The gradients are for atoms at rest. Vzz is the tensor's principal value of largest size. A coupling is the size of eQVzz/h, for the isotope's tabulated quadrupole moment Q (Stone, IAEA, INDC(NDS)-0833, 2021). A site's number counts its element's sites in the structure's order.", "The gradients are those of the magnetic state, whose order, uneven filling of the orbitals or slight distortion can give a site a gradient or an asymmetry that the structure's symmetry forbids. Where it makes a site's atoms differ, the largest is given. An NQR line leaves out the hyperfine field of that order, which would split it.", "The remaining notes are on the crystal's structure and ground state.", "In our tests on five chlorides and bromides, the gap in r²SCAN with a U was up to 1.5 eV too narrow. We have tested no fluoride, whose gap may be several eV too narrow.", "r²SCAN+U can choose the wrong magnetic order, or give one to a crystal that really has none."], "caution": "Some of these results are doubtful; see the notes after them.", "structure": {"cell": {"a": 9.626, "b": 7.073, "c": 7.866, "beta": 113.99}, "sites": [["Ba", "4e", 0, 0.4516, 0.25], ["Cr", "4a", 0, 0, 0], ["F", "4e", 0, 0.0545, 0.25], ["F", "8f", 0.0226, 0.2662, 0.975], ["F", "8f", 0.2116, 0.0323, 0.6085]], "relaxed_in": "r²SCAN+U (U = 1 eV on Cr)", "starting_structure": "a calculated one from the Alexandria database"}, "values": {"sites": {"Ba": {"Vzz_1e21_V_per_m2": -4.23, "asymmetry": 0.82, "Vzz_axis": "towards a neighbouring F", "isotope": "137Ba", "quadrupole_coupling_size_MHz": 24.2, "highest_NQR_line_MHz": 13.4}, "Cr": {"Vzz_1e21_V_per_m2": 7.1, "asymmetry": 0.77, "isotope": "53Cr", "quadrupole_coupling_size_MHz": 25.8, "highest_NQR_line_MHz": 14.1}, "F1": {"Vzz_1e21_V_per_m2": 12.6, "asymmetry": 0.32}, "F2": {"Vzz_1e21_V_per_m2": 8.24, "asymmetry": 0.28}, "F3": {"Vzz_1e21_V_per_m2": 8.86, "asymmetry": 0.09}}}, "ground_state": {"method": "r²SCAN+U", "program": "dft", "energy_above_hull_meV_per_atom": 95, "magnetic_order": "antiferromagnetic"}, "notes_on_the_results": {"notes": ["Where the asymmetry is near 1, Vzz's sign and axis say little.", "The remaining notes are on the crystal's structure and ground state.", "The crystal lies 95 meV per atom above another structure of this formula, one from the Materials Project in space group P2_12_12_1.", "In rougher runs, whose k-points may differ, another magnetic order lies only 3.0 meV per Cr above the one that is given, and has a gap in r²SCAN+U that is about 0.4 eV narrower."]}, "run_times": {"this_property": ["r²SCAN+U single point with electric field gradients (14 atoms, 192 k-points, spin-polarised): 32 s on 16 vCPUs (AMD EPYC)."]}}